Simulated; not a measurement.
{"step": "Ti(CH3)I3* + H* → TiI3* + CH4*", "face": "γ-TiAl(110)", "about": "Part of a network of reactions for the thermal atomic layer deposition of TiAl on itself. The slab was cut from the crystal at rev-vdW-DF2's lattice (a = 2.808, c = 4.064 Å), and is 8.4 Å thick, with its lowest 57% of atoms held and Al outermost. Its indices are those of the usual four-atom cell, whose a is √2 times that one. In rev-vdW-DF2 it had the lowest surface energy, by only 1 to 3%, of 8 endings of 5 low-index faces that aren't polar, each in its smallest cell, at chemical potentials midway between those of the film's equilibria with its two neighbouring solids. In rev-vdW-DF2's tests of this slab with Cl, CO and an adatom, a finer k-mesh than the energies' moved an energy of adsorption by up to 0.02 eV (1.3%), a wider cell (where the site was the same) by 0.02 eV (1.4%), and more held layers by 0.09 eV (6.0%), where the percentages are of those energies' mean size. The film is taken to be this form of the crystal, though it may grow in another, or be amorphous. The clean slab has no moment in rev-vdW-DF2, but r²SCAN+rVV10 has a magnetic state that is 5 meV an atom lower, which isn't used.", "method": "Plane-wave PAW DFT in our DFT code. rev-vdW-DF2 made the structures and vibrations, from starts that learned potentials proposed, and r²SCAN+rVV10, optB88-vdW and RPBE are single points on those structures. optB88-vdW is close kin to rev-vdW-DF2, so their agreement shows little, and RPBE has no dispersion, so it binds large fragments too weakly. A star marks what is adsorbed. Each fragment is alone in its cell on a clean face, where a film that grows is crowded and rough. Energies are electronic, with no zero-point energy unless they say so. The slab is Al48Ti36, with its lowest 48 atoms held, in a cell of 1.37 nm² by 25 Å, with a dipole correction. Its k-mesh is 2×2 shifted for structures and 3×3 for energies, which are extrapolated from a Gaussian smearing of 0.2 eV. Each energy had a search for lower electronic states. rev-vdW-DF2's also tested for a magnet, and the other methods have spin only where it found one. Wavenumbers are with the slab held still, so by the reduced mass the stretch of a bond to one of its atoms is too low, by up to about half where that atom is much the lighter. Reactants and products are each at their lowest found, and apart, from runs that aren't among those timed here. Atoms count as bonded within 1.22 times the sum of their covalent radii plus 0.1 Å, and hollows of different stacking aren't told apart.", "search": "The learned potential PET-MAD began 18 scans and 40 guesses with the bonds half made, and refined the lowest, which it also tried at 24 other places. Another learned potential climbed from 32 copies of the lowest tops. DFT tried 3 of the lowest paths, and a lower one may exist. Moves between sites and conformers are taken to be faster than the step. One calculator jumped between all these structures, which is the likely cause of any warning on its trajectory's energy.", "known_errors": ["Against 15 barriers of small molecules on Ru, Rh, Ir and NiAl, derived from measurements (three are those of functionals that match molecular beams, one of them RPBE), the mean absolute error was 0.41 eV (46% of the mean size) in rev-vdW-DF2, 0.50 (55%) in r²SCAN+rVV10, 0.35 (39%) in optB88-vdW and 0.16 (18%) in RPBE. On average rev-vdW-DF2 put the 7 from the gas 0.56 eV (77%) too low, the 5 splittings on the surface 0.29 eV (31%) too low and the 3 recombinations 0.28 eV (22%) too high. In rev-vdW-DF2, 29 differences between them of over 0.2 eV (0.87 on average) were 58% off, and 86% had the right sign. So rev-vdW-DF2 missed our pass mark (0.2 eV and 25%, with differences under 50% off and 85% right in sign). RPBE met it. Trends between faces are barely tested. No measured case had a halogen, a precursor or a large ligand, or was on Mo or a silicide.", "In all 26 whole reactions that were checked against tabulated enthalpies (of metal halides, carbonyls and RuO₄), all four methods put the way from the gaseous precursor to the film too far uphill, by a mean 1.6 to 1.9 eV a molecule (47% to 57% of the mean size). Their spread doesn't show this error, and how it's shared among the steps is unknown.", "A random 162 steps were searched again on PET-MAD alone, about three times as hard and from another seed. In rev-vdW-DF2 its top was over 0.1 eV lower (about 14% of a typical barrier) in 24, and that much higher in 11. Only 10 of the lower ones were converged saddles that lead to the products, and those were at most 0.5 eV lower.", "As a test of the program alone, VASP made r²SCAN+rVV10 single points on the same structures for 1099 steps of smaller fragments without spin. Its barriers differed from our DFT code's by a mean 0.004 eV (0.6% of their mean size), and by at most 0.03."], "outcome": "The top is a saddle that was converged on DFT's forces, with a negative curvature along its mode. DFT relaxations from its two sides gave the structures before and after it. Those could stop at 0.05 eV/Å, so either may be a shelf and no true minimum.", "top_above_the_reactants_eV": {"rev-vdW-DF2": 1.52, "r²SCAN+rVV10": 1.63, "optB88-vdW": 1.56, "RPBE": 1.51, "range": "0.12 eV, 8% of their mean size (0.11 eV without RPBE)"}, "reaction_energy_eV": {"rev-vdW-DF2": 0.06, "r²SCAN+rVV10": 0.15, "optB88-vdW": 0.05, "RPBE": -0.38, "range": "0.53 eV, 331% of their mean size (0.10 eV without RPBE)", "signs": "differ, but only by RPBE's"}, "rates": {"about": "By transition-state theory, at kT/h over the highest in free energy of the top and the two sides, with no tunnelling, diffusion or count of equivalent paths. Where two fragments meet, a constant is per site, and is to be multiplied by both coverages. The adsorbate's atoms vibrate harmonically on a rigid slab, with imaginary modes and those under 50 cm⁻¹ raised to that, which understates the entropy of what is loosely bound.", "°C": [200, 300, 400], "forward": {"rev-vdW-DF2_zero_point_change_to_the_top_eV": -0.04, "rev-vdW-DF2_prefactor_over_the_top_at_300_°C_per_s": "1.4e+13", "log10_rate_constant_per_s": {"rev-vdW-DF2": [-2.7, 0.1, 2.1], "r²SCAN+rVV10": [-3.8, -0.8, 1.3], "optB88-vdW": [-3.1, -0.2, 1.8], "RPBE": [-2.6, 0.2, 2.2], "range": [1.2, 1.0, 0.9], "range_without_RPBE": [1.1, 0.9, 0.8]}}, "backward": {"rev-vdW-DF2_zero_point_change_to_the_top_eV": -0.13, "rev-vdW-DF2_prefactor_over_the_top_at_300_°C_per_s": "2.8e+09", "log10_rate_constant_per_s": {"rev-vdW-DF2": [-4.7, -2.3, -0.6], "r²SCAN+rVV10": [-4.9, -2.5, -0.7], "optB88-vdW": [-5.3, -2.8, -1.0], "RPBE": [-9.3, -6.1, -3.8], "range": [4.6, 3.8, 3.2], "range_without_RPBE": [0.6, 0.5, 0.4]}}}, "in_rev-vdW-DF2": {"apart": {"Ti(CH3)I3*": "Ti to 4 Al and 1 Ti; C to 1 Al; I to 1 Al (×3)", "H*": "H to 1 Al and 2 Ti", "TiI3*": "Ti to 4 Al and 1 Ti; I to 1 Al (×3)", "CH4*": "no bond to the slab"}, "along_the_path": {"before": {"eV_against_the_top_on_the_structures_mesh": -1.39, "parting_Ti1–C2_Å": 2.45, "forming_C2–H9_Å": 2.78, "bonded": "Ti to 4 Al and 1 Ti; C to 1 Al; I to 1 Al (×3); H to 1 Al and 2 Ti"}, "top": {"eV_against_the_top_on_the_structures_mesh": 0.0, "parting_Ti1–C2_Å": 2.28, "forming_C2–H9_Å": 1.57, "bonded": "Ti to 4 Al and 1 Ti; I to 1 Al (×3); H to 1 Al"}, "after": {"eV_against_the_top_on_the_structures_mesh": -1.48, "parting_Ti1–C2_Å": 5.02, "forming_C2–H9_Å": 1.1, "bonded": "Ti to 4 Al and 1 Ti; I to 1 Al (×3)"}}, "at_the_top": {"bonds_to_the_slab_Å": {"Ti1–Ti(s)": [2.77], "Ti1–Al(s)": [2.91, 3.0, 3.01, 3.18], "I6–Al(s)": [2.79], "I7–Al(s)": [2.75], "I8–Al(s)": [2.71], "H9–Al(s)": [1.98]}, "own_bonds_Å": {"Ti1–C2": 2.28, "C2–H3": 1.1, "C2–H4": 1.1, "C2–H5": 1.11, "Ti1–I6": 2.87, "Ti1–I7": 2.86, "Ti1–I8": 2.95, "Ti1–H9": 1.89}, "bader_charge_e": -1.43, "bader_charges_e": {"Ti1": 1.15, "C2": -0.35, "H3": -0.01, "H4": 0.03, "H5": 0.02, "I6": -0.62, "I7": -0.64, "I8": -0.64, "H9": -0.36}, "work_function_eV": {"clean": 4.29, "with_it": 4.47}, "d_band_centre_of_the_bonded_atoms_when_clean_eV": 1.13, "largest_move_of_a_slab_atom_Å": 0.24, "wavenumbers_cm-1": "1172i 21 28 39 55 70 78 85 92 102 152 164 190 211 229 358 366 588 668 919 1171 1295 1361 1369 2855 2937 3030", "structure_Å": "Ti1 0.00 0.00 1.65; C2 1.04 1.88 2.42; H3 2.14 1.95 2.36; H4 0.61 2.89 2.41; H5 0.80 1.39 3.39; I6 -1.56 -2.17 2.68; I7 2.21 -1.34 2.87; I8 -2.20 1.56 2.83; H9 0.58 1.66 0.94; Ti(s) 0.07 0.08 -1.12; Al(s) -2.05 -1.34 0.07; Al(s) 2.23 -1.33 0.12; Al(s) -2.13 1.47 0.13; Al(s) 2.29 1.44 -0.03"}}, "run_times": ["a search for a fragment's poses with the learned potential PET-MAD (92 atoms): 574 s on 16 vCPUs (AMD EPYC).", "a search for a step's saddles with the learned potential PET-MAD (93 atoms): 2,486 s on 16 vCPUs (AMD EPYC).", "rev-vdW-DF2 search for a saddle and its ends in our DFT code, with the learned potential PET-MAD choosing the steps, 2 runs (93 atoms): 921 to 4,101 s each on 16 vCPUs (AMD EPYC, Intel Xeon).", "rev-vdW-DF2 relaxation of a slab in our DFT code (84 atoms): 24 s on 16 vCPUs (AMD EPYC).", "rev-vdW-DF2 single point on a slab in our DFT code, with a search for lower electronic states, 3 runs (84 to 93 atoms): 22 to 461 s each on 16 vCPUs (AMD EPYC).", "r²SCAN+rVV10 single point on a slab in our DFT code, with a search for lower electronic states, 2 runs (84 to 93 atoms): 85 to 149 s each on 16 vCPUs (AMD EPYC).", "optB88-vdW single point on a slab in our DFT code, with a search for lower electronic states, 2 runs (84 to 93 atoms): 35 to 70 s each on 16 vCPUs (AMD EPYC, Intel Xeon).", "RPBE single point on a slab in our DFT code, with a search for lower electronic states, 2 runs (84 to 93 atoms): 26 to 48 s each on 16 vCPUs (AMD EPYC).", "searches for saddles and their ends with a learned potential, and not DFT (93 atoms): 41 s on one shared H100.", "rev-vdW-DF2 force constants of an adsorbate by finite differences in our DFT code, 2 runs (93 atoms): 389 to 546 s each on 16 vCPUs (AMD EPYC, Intel Xeon)."]}